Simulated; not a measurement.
{"material": "amorphous Y₉₃Hf₇ oxide", "nominal_atomic_percent": {"Hf": 2.76, "O": 60.55, "Y": 36.69}, "how_its_cells_were_made": "The learned potential PET-MAD-S 1.6 cooled 6 melts of about 99 atoms (starting temperature 3400 to 4300 K) at 88 to 730 K/ps, with its pressure corrected to DFT's, to 45% of their starting temperature, and then to 300 K in a few ps. VASP, in r²SCAN+rVV10 without spin, then relaxed each glass's atoms and volume at 0 K. Springs kept the hot anions from pairing. So fast a quench leaves more disorder than a real glass has, and the composition may really crystallise or unmix.", "cell": "Number 5 of 6. One cell's values scatter about the glass's.", "atoms_in_the_cell": {"Hf": 3, "O": 60, "Y": 36}, "structure": {"method": "A learned potential's quench, last relaxed in r²SCAN+rVV10 by our DFT code.", "cubic_cell_side_angstrom": 11.254, "positions_angstrom": {"Hf": [[0.35, 1.88, 0.82], [8.58, 4.79, 5.24], [8.22, 3.31, 11.03]], "O": [[4.08, 3.65, 1.03], [9.8, 3.23, 1.15], [3.38, 10.29, 6.67], [1.91, 0.71, 1.33], [5.72, 0.05, 10.57], [10.2, 1.45, 7.69], [6.73, 2.44, 0.89], [7.81, 0.4, 6.1], [0.23, 8.96, 3.04], [5.43, 1.82, 6.96], [8.76, 8.51, 3.17], [5.64, 6.32, 2.73], [7.82, 0.79, 3.24], [10.5, 0.47, 1.89], [3.07, 9.42, 9.51], [7.67, 3.52, 6.55], [1.09, 7.21, 7.63], [4.2, 4.44, 6.24], [2.69, 0.69, 4.12], [0.84, 2.78, 2.63], [6.33, 6.18, 8.43], [6.08, 8.76, 5.46], [7.1, 6.19, 5.18], [6.13, 9.58, 2.4], [2.0, 1.75, 7.21], [4.56, 0.67, 1.69], [10.21, 3.62, 4.8], [0.42, 9.68, 5.52], [3.44, 9.26, 1.52], [5.56, 0.08, 4.7], [9.52, 6.18, 6.39], [8.91, 8.99, 5.83], [3.69, 4.04, 9.4], [1.09, 3.61, 11.16], [0.6, 8.87, 0.37], [9.32, 4.8, 10.0], [10.59, 0.9, 4.84], [0.26, 10.03, 8.52], [6.07, 9.02, 8.12], [4.83, 2.84, 3.84], [6.74, 3.18, 9.46], [0.73, 6.15, 10.17], [6.28, 7.98, 10.75], [0.63, 1.15, 10.18], [8.57, 10.34, 0.17], [9.77, 5.88, 3.58], [3.36, 8.31, 4.04], [3.28, 1.21, 9.73], [1.35, 5.8, 1.79], [3.8, 7.12, 6.86], [1.21, 6.58, 4.89], [8.49, 10.76, 8.48], [1.83, 3.7, 5.14], [0.65, 4.23, 7.73], [8.9, 1.72, 10.14], [7.36, 5.08, 0.79], [8.95, 7.54, 8.84], [3.65, 7.03, 11.0], [9.29, 7.06, 0.76], [7.7, 3.69, 3.66]], "Y": [[3.39, 10.87, 0.06], [7.77, 6.43, 10.24], [2.75, 5.11, 11.23], [5.1, 7.89, 1.27], [6.78, 0.25, 1.35], [10.59, 5.94, 8.33], [6.69, 1.96, 4.91], [2.2, 8.52, 6.0], [0.7, 11.09, 3.62], [10.76, 5.32, 0.46], [4.62, 7.64, 8.94], [8.04, 6.55, 2.52], [10.0, 10.7, 6.64], [4.2, 10.36, 3.42], [9.54, 2.14, 3.19], [7.65, 7.62, 6.99], [7.51, 10.0, 4.31], [1.2, 8.26, 9.65], [3.1, 2.18, 2.5], [1.75, 2.85, 9.18], [0.59, 4.78, 3.7], [5.91, 4.06, 2.27], [4.98, 2.36, 10.56], [7.13, 9.82, 9.85], [2.23, 5.41, 6.6], [5.5, 10.67, 6.75], [3.56, 2.31, 5.7], [10.12, 11.2, 9.86], [10.42, 7.82, 4.73], [1.82, 7.94, 2.12], [8.06, 1.71, 8.01], [5.03, 6.96, 4.92], [2.18, 11.11, 8.27], [9.94, 9.16, 1.4], [5.69, 4.19, 7.74], [0.15, 2.53, 6.24]]}}, "density": {"method": "The volume that VASP's r²SCAN+rVV10 gave after the learned potential's quench.", "known_error": "It was 4% from the measured density (root mean square) in 45 oxide glasses and dense films.", "g_per_cm3": 5.47}, "thermal_conductivity": {"method": "Calculated by the harmonic theory of Allen and Feldman, in r²SCAN+rVV10 without spin, by our plane-wave PAW DFT code. That relaxed the cell's atoms again at its volume, to 0.003 eV/Å, and found its force constants by perturbation theory, at 500 eV and Γ. They were interpolated to 4×4×4 wavevectors, with the long-ranged forces of the Born charges. A mode's diffusivity sums its couplings to the others by the heat flux, and we gave that sum's delta function a Gaussian's standard deviation of 1 meV, which is four spacings of the lower half of the modes. The modes have Bose–Einstein statistics, and the structure is frozen at every temperature. Anharmonicity, the long free paths of sound waves, any electrons' heat and a film's interfaces are left out.", "known_error": "It usually reads low, and it failed its check on films. For about 55 bulk oxide glasses at room temperature, it gave a median 0.8 of the measured value, and 0.65 to 1.1 for eight in ten. About a quarter of those were measured as diffusivities, which we multiplied by our own heat capacities. For 19 oxide and nitride films the median was 0.8 too, but that range was 0.5 to 1.6, and it predicted the changes between one laboratory's films no better than assuming none. In–Zn and In–Ga–Zn oxides read 0.45 to 0.75, and no oxide of Hf or Zr could be checked. Other temperatures are nearly unchecked, and the cold values can be much lower still, as Si₃N₄'s was at 100 K.", "at_300_k_w_per_m_k": 0.921, "along_x_y_and_z_at_300_k_w_per_m_k": [0.927, 0.903, 0.933], "by_temperature_w_per_m_k": {"100 K": 0.492, "150 K": 0.675, "200 K": 0.793, "250 K": 0.87, "300 K": 0.921, "400 K": 0.98, "500 K": 1.01, "600 K": 1.03}}, "dielectric_response": {"method": "Perturbation theory in r²SCAN+rVV10 by our DFT code, on a shifted 2×2×2 mesh, with the ions' part from the harmonic modes at Γ. One soft mode can dominate that part in a cell.", "known_error": "These weren't themselves checked against measurements. In 356 oxide cells both constants were a median 2% above those of a method in VASP, whose static constant erred by about 25% against measured oxides. That one was 1.6 to 1.8 times too high for five of nine films with much La or Zr, and only 0.4 to 0.6 of the four highest measured constants, those of Nb₂O₅, SrTa₂O₆, LaLuO₃ and a bismuth borate.", "electronic_dielectric_constant": 3.96, "static_dielectric_constant": 21.3, "mean_born_charges_e": {"Hf": 4.83, "O": -2.47, "Y": 3.71}}, "notes_on_the_results": {"remarks": ["4 of the 6 melts showed Bragg peaks at first, and ended amorphous only when cooled again, faster."]}, "run_times": ["r²SCAN+rVV10 relaxation, perturbation theory with a field and Allen–Feldman sums in our DFT code (99 atoms): 696 s on 16 vCPUs (AMD EPYC)."]}